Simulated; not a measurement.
{"material": "amorphous SiO₂/largely crystalline HfO₂ with an oxide layer of 75% Ga and 25% Tl", "family": "dipole layers between amorphous silica and largely crystalline hafnia", "design": {"dopant": "Tl", "codopant": "Ga", "share": 75}, "added_cations_1e14_per_cm2": {"Ga": 5.44, "Tl": 1.81}, "method": "Learned potentials made this structure. NEP89 quenched the two films, and PET-MAD relaxed them, and then, with every mass set to 25 u, melted the middle of the stack at 5000 K, held it at 3200 K for 4.5 ps, cooled it to 1400 K in 9 ps and then to 100 K, and relaxed it. r²SCAN at 500 eV (PAW, Γ point, dipole correction) then relaxed it for up to 12 steps, towards 0.12 eV/Å. Atoms tagged 0 stayed where the potentials put them, and those tagged 2 moved as one body. The undoped stacks' and crystalline oxides' values were calculated beforehand in the DFT code, with the same PAW files. A threshold shift is the vacuum step of a blank, which is the same stack with a layer of HfO₂, less this stack's.", "check_against_measurements": "This method missed its check: for six elements, differences between mean shifts were 0.32 V off, where 0.25 was allowed and predicting no change gives 0.44. That supports a large change's direction, and not its size. The other quantities are unchecked. No measured shift was compared for Ga. No measured shift was compared for Tl.", "limits": "There is no silicon channel, gate metal or fixed charge, and the layer was put at the interface by hand. The potentials have no explicit long-range electrostatics. PET-MAD's energies favour large dipoles more than r²SCAN's do, so it probably exaggerates differences between layers. The slab's free faces can set its gap. The melt's height is fixed by an assumed volume for each oxide, which the added thickness mostly repeats.", "note": "This is one small glass. Its step scatters from glass to glass by 0.6 to 1.2 V, depending on the layer, so only the mean of many is a prediction. A state's shares are as the DFT code divides it among the atoms, and another division would give other shares.", "zero_of_the_shifts": "The blank only adds HfO₂ to HfO₂, which should shift nothing, yet its vacuum step lies 0.26 ± 0.05 V from that of the stack with no layer, for an unknown cause. So the zero of these shifts is unsure by about that much, and those from the blank were mostly more negative than the measured ones.", "threshold_shift_of_all_cells_V": {"mean": -0.435, "standard_error": 0.077, "cells": 125, "mean_from_the_stack_with_no_layer": -0.174}, "r2SCAN": {"vacuum_step_hafnia_less_silica_eV": -1.072, "slab_gap_eV": 4.035, "highest_filled_state_shares": {"Si": 0.0, "O": 0.95, "Hf": 0.05, "Ga": 0.0, "Tl": 0.0}, "lowest_empty_state_shares": {"Si": 0.02, "O": 0.53, "Hf": 0.17, "Ga": 0.24, "Tl": 0.04}, "threshold_shift_V": -0.544, "largest_force_left_eV_per_angstrom": 0.087, "dopants": {"Ga": {"effective_coordination_number": 3.75, "oxygen_bond_angstrom": 1.84, "share_of_its_oxygens_on_Si": 0.32, "share_of_its_oxygens_on_Hf": 0.63}, "Tl": {"effective_coordination_number": 4.84, "oxygen_bond_angstrom": 2.785, "share_of_its_oxygens_on_Si": 0.55, "share_of_its_oxygens_on_Hf": 0.27}}, "Si_O_Si_bridges": 43, "oxygens_on_one_Si": 10, "O_O_bonds": 0}, "structure_from_the_learned_potentials": {"cell_angstrom": [10.5, 10.5, 29.0], "elements": "Si O Si O O O O O O Si O O O O Si Si O Si O Si O O O O Si O Si Si O O Si O O Si Si Si O O O Si O Si O O O Si Si Si Si O O O O O O O O O O O Si Si O O Si O O Si O O O O Hf O O O O O O O O O O O Hf Hf Hf O Hf O O O O O Hf Hf O O Hf O Hf O O O Hf O O O O Hf Hf O O Hf O O O O Hf Hf O O Hf Hf O O Hf O O Hf O O O Hf Hf O O O Hf O Hf O Hf O Ga O Ga O Tl Ga O O O O O Ga Ga O O Tl O Ga", "tags": "111010101100101011100001100001100000100110101101111001101110001000011100111121222112111212221112212122221211222122212111211211122111122112212222111111111111111111", "positions_angstrom": [[2.731, 0.492, 13.32], [10.352, 1.276, 10.573], [7.962, 4.644, 18.893], [9.895, 1.526, 6.362], [7.841, 4.927, 12.386], [2.95, 8.216, 5.639], [1.244, 8.894, 15.38], [3.954, 6.67, 9.064], [5.846, 3.371, 12.685], [0.185, 0.325, 11.857], [7.539, 0.433, 5.593], [5.524, 9.154, 5.564], [1.64, 7.341, 11.782], [8.316, 4.594, 8.005], [6.952, 8.927, 11.139], [4.426, 3.384, 8.887], [3.046, 0.6, 14.898], [7.24, 4.432, 9.197], [2.978, 3.896, 12.76], [0.412, 2.685, 6.904], [1.203, 8.597, 7.551], [1.874, 0.763, 8.529], [1.94, 2.366, 6.488], [7.436, 5.845, 9.977], [8.247, 6.119, 11.354], [10.326, 4.081, 6.339], [7.068, 9.426, 6.034], [8.041, 10.284, 8.634], [0.317, 2.795, 8.533], [5.801, 8.309, 10.144], [2.32, 8.792, 11.531], [9.375, 7.399, 7.585], [2.1, 6.208, 7.134], [9.219, 7.242, 5.967], [4.06, 9.236, 6.294], [2.875, 1.327, 7.339], [1.188, 0.925, 13.028], [3.12, 4.274, 8.559], [8.546, 5.795, 5.642], [7.343, 3.384, 12.016], [5.568, 1.004, 14.829], [1.636, 7.568, 6.361], [7.811, 7.639, 11.715], [5.764, 4.244, 8.534], [7.423, 3.304, 10.373], [3.285, 2.794, 11.609], [8.265, 1.59, 6.47], [4.423, 8.206, 9.302], [0.591, 6.746, 10.668], [4.444, 3.147, 10.503], [7.748, 9.97, 10.163], [0.289, 7.352, 5.434], [3.415, 0.221, 6.295], [9.867, 5.968, 11.336], [3.375, 8.841, 10.349], [9.588, 9.929, 8.298], [6.559, 9.803, 12.426], [2.026, 2.527, 10.615], [9.44, 10.104, 12.511], [7.849, 1.303, 8.049], [10.303, 8.498, 8.348], [2.657, 5.803, 8.608], [1.456, 5.836, 9.68], [7.112, 9.356, 7.666], [8.732, 4.411, 6.461], [4.313, 8.902, 7.845], [8.168, 8.371, 5.433], [1.036, 1.79, 9.572], [2.921, 9.323, 12.987], [10.438, 7.966, 9.848], [4.19, 2.051, 7.985], [7.878, 3.098, 5.968], [4.786, 0.074, 16.301], [1.353, 4.277, 15.642], [0.865, 5.676, 20.004], [6.654, 8.687, 19.423], [0.742, 4.262, 23.566], [4.508, 3.882, 15.264], [4.244, 4.263, 23.566], [0.743, 9.512, 23.567], [9.495, 1.853, 21.557], [4.161, 0.357, 19.995], [4.411, 2.904, 19.367], [7.744, 9.51, 23.566], [7.542, 9.887, 18.197], [6.039, 4.758, 16.224], [5.623, 7.107, 19.433], [4.245, 9.511, 23.566], [2.405, 6.734, 19.127], [5.994, 9.828, 21.747], [5.992, 1.855, 21.557], [9.495, 9.828, 21.746], [0.846, 6.628, 17.654], [2.846, 0.061, 17.418], [0.657, 4.548, 17.45], [2.493, 8.361, 23.137], [4.24, 7.071, 23.504], [8.114, 2.167, 12.727], [9.495, 3.111, 23.139], [9.595, 3.147, 17.465], [4.244, 5.696, 22.036], [7.746, 4.262, 23.567], [7.746, 7.069, 23.507], [4.245, 1.821, 23.513], [9.976, 7.244, 19.112], [2.494, 4.58, 21.748], [1.162, 8.361, 19.465], [0.984, 3.065, 19.064], [9.495, 4.575, 21.744], [5.994, 3.111, 23.14], [9.495, 8.36, 23.138], [7.737, 0.701, 19.873], [0.744, 7.069, 23.51], [4.245, 0.449, 22.041], [2.488, 7.107, 21.553], [4.065, 5.668, 19.981], [0.745, 1.82, 23.512], [0.376, 1.343, 15.764], [9.038, 1.826, 15.979], [2.564, 9.976, 19.35], [2.496, 1.858, 21.558], [5.991, 0.983, 17.789], [9.775, 1.88, 19.256], [2.494, 3.113, 23.141], [0.775, 0.535, 19.854], [3.819, 8.199, 19.053], [2.746, 3.713, 19.774], [5.995, 4.578, 21.748], [5.995, 7.104, 21.555], [6.22, 2.171, 19.403], [7.427, 5.865, 19.855], [5.591, 6.453, 17.493], [8.252, 0.333, 14.947], [7.745, 0.446, 22.039], [0.744, 5.698, 22.037], [6.668, 4.05, 18.062], [6.384, 6.306, 15.028], [7.744, 1.819, 23.509], [0.746, 0.448, 22.04], [9.198, 5.45, 18.195], [7.746, 5.695, 22.037], [9.497, 7.104, 21.555], [5.994, 8.361, 23.136], [2.495, 9.832, 21.749], [2.774, 4.512, 14.53], [4.197, 8.647, 15.603], [5.695, 7.647, 16.029], [7.249, 3.314, 15.454], [4.955, 5.985, 12.513], [2.673, 7.981, 14.797], [8.997, 8.511, 18.047], [1.205, 9.823, 11.097], [2.608, 4.844, 18.127], [8.161, 3.248, 19.73], [3.112, 6.324, 14.344], [1.596, 0.09, 16.004], [5.803, 2.689, 14.355], [3.676, 1.372, 12.358], [9.018, 0.762, 17.69], [9.289, 8.353, 14.986], [6.393, 9.245, 16.598], [7.882, 0.367, 13.156]]}, "structure_after_r2SCAN": {"cell_angstrom": [10.5, 10.5, 29.0], "elements": "Si O Si O O O O O O Si O O O O Si Si O Si O Si O O O O Si O Si Si O O Si O O Si Si Si O O O Si O Si O O O Si Si Si Si O O O O O O O O O O O Si Si O O Si O O Si O O O O Hf O O O O O O O O O O O Hf Hf Hf O Hf O O O O O Hf Hf O O Hf O Hf O O O Hf O O O O Hf Hf O O Hf O O O O Hf Hf O O Hf Hf O O Hf O O Hf O O O Hf Hf O O O Hf O Hf O Hf O Ga O Ga O Tl Ga O O O O O Ga Ga O O Tl O Ga", "tags": "111010101100101011100001100001100000100110101101111001101110001000011100111121222112111212221112212122221211222122212111211211122111122112212222111111111111111111", "positions_angstrom": [[2.638, 0.551, 13.248], [10.282, 1.276, 10.515], [7.707, 4.767, 18.73], [9.895, 1.526, 6.362], [7.825, 4.948, 12.398], [2.95, 8.216, 5.639], [1.04, 9.006, 15.227], [3.954, 6.67, 9.064], [5.78, 3.452, 12.626], [0.096, 0.337, 11.804], [7.539, 0.433, 5.593], [5.524, 9.154, 5.564], [1.613, 7.37, 11.765], [8.316, 4.594, 8.005], [6.925, 8.929, 11.128], [4.426, 3.384, 8.887], [2.882, 0.708, 14.826], [7.239, 4.441, 9.198], [2.889, 3.964, 12.676], [0.412, 2.685, 6.904], [1.203, 8.597, 7.551], [1.874, 0.763, 8.529], [1.94, 2.366, 6.488], [7.435, 5.855, 9.974], [8.229, 6.131, 11.36], [10.326, 4.081, 6.339], [7.068, 9.426, 6.034], [8.041, 10.284, 8.634], [0.317, 2.795, 8.533], [5.772, 8.311, 10.141], [2.266, 8.828, 11.487], [9.375, 7.399, 7.585], [2.1, 6.208, 7.134], [9.219, 7.242, 5.967], [4.06, 9.236, 6.294], [2.875, 1.327, 7.339], [1.106, 0.978, 12.936], [3.12, 4.274, 8.559], [8.546, 5.795, 5.642], [7.298, 3.421, 12.024], [5.409, 1.05, 14.722], [1.636, 7.568, 6.361], [7.788, 7.65, 11.71], [5.764, 4.244, 8.534], [7.418, 3.323, 10.382], [3.229, 2.833, 11.571], [8.265, 1.59, 6.47], [4.401, 8.21, 9.3], [0.575, 6.74, 10.663], [4.415, 3.137, 10.488], [7.73, 9.964, 10.156], [0.289, 7.352, 5.434], [3.415, 0.221, 6.295], [9.851, 5.971, 11.34], [3.33, 8.864, 10.314], [9.588, 9.929, 8.298], [6.487, 9.806, 12.398], [1.977, 2.526, 10.597], [9.358, 10.138, 12.488], [7.849, 1.303, 8.049], [10.303, 8.498, 8.348], [2.657, 5.803, 8.608], [1.454, 5.839, 9.679], [7.112, 9.356, 7.666], [8.732, 4.411, 6.461], [4.313, 8.902, 7.845], [8.168, 8.371, 5.433], [1.008, 1.774, 9.558], [2.846, 9.392, 12.932], [10.418, 7.955, 9.842], [4.19, 2.051, 7.985], [7.878, 3.098, 5.968], [4.557, 0.16, 16.188], [1.116, 4.397, 15.463], [0.624, 5.809, 19.814], [6.451, 8.808, 19.239], [0.489, 4.405, 23.382], [4.308, 3.948, 15.161], [3.991, 4.406, 23.382], [0.49, 9.655, 23.383], [9.242, 1.996, 21.373], [3.92, 0.493, 19.812], [4.161, 3.049, 19.194], [7.49, 9.654, 23.382], [7.324, 10.024, 18.01], [5.842, 4.859, 16.065], [5.376, 7.26, 19.253], [3.992, 9.654, 23.382], [2.15, 6.875, 18.919], [5.741, 9.971, 21.563], [5.739, 1.998, 21.373], [9.242, 9.971, 21.562], [0.579, 6.76, 17.458], [2.594, 0.171, 17.288], [0.408, 4.676, 17.268], [2.24, 8.504, 22.953], [3.987, 7.214, 23.32], [8.04, 2.197, 12.766], [9.242, 3.254, 22.955], [9.356, 3.271, 17.282], [3.991, 5.839, 21.852], [7.493, 4.405, 23.383], [7.493, 7.212, 23.323], [3.992, 1.964, 23.33], [9.722, 7.372, 18.927], [2.24, 4.723, 21.564], [0.901, 8.487, 19.278], [0.739, 3.21, 18.889], [9.242, 4.718, 21.56], [5.741, 3.254, 22.956], [9.242, 8.503, 22.954], [7.493, 0.838, 19.693], [0.491, 7.212, 23.327], [3.992, 0.592, 21.857], [2.235, 7.25, 21.369], [3.802, 5.81, 19.793], [0.492, 1.964, 23.328], [0.194, 1.493, 15.592], [8.844, 1.942, 15.812], [2.313, 10.102, 19.203], [2.243, 2.002, 21.375], [5.745, 1.092, 17.636], [9.535, 2.02, 19.093], [2.241, 3.256, 22.957], [0.528, 0.673, 19.684], [3.576, 8.332, 18.87], [2.499, 3.865, 19.589], [5.742, 4.722, 21.565], [5.742, 7.247, 21.371], [5.962, 2.296, 19.235], [7.172, 5.995, 19.678], [5.411, 6.562, 17.328], [8.102, 0.316, 14.938], [7.492, 0.589, 21.855], [0.49, 5.841, 21.853], [6.414, 4.152, 17.912], [6.162, 6.398, 14.843], [7.491, 1.962, 23.325], [0.492, 0.591, 21.856], [8.94, 5.568, 18.02], [7.493, 5.838, 21.853], [9.244, 7.247, 21.371], [5.741, 8.504, 22.953], [2.242, 9.975, 21.566], [2.587, 4.602, 14.427], [3.965, 8.727, 15.518], [5.493, 7.745, 15.863], [7.052, 3.397, 15.34], [4.861, 6.047, 12.447], [2.463, 8.044, 14.712], [8.765, 8.629, 17.834], [1.128, 9.832, 11.052], [2.355, 4.983, 17.932], [7.926, 3.389, 19.578], [2.974, 6.402, 14.276], [1.372, 0.207, 15.857], [5.602, 2.738, 14.268], [3.628, 1.428, 12.337], [8.817, 0.891, 17.539], [9.112, 8.351, 15.009], [6.166, 9.341, 16.453], [7.788, 0.378, 13.144]]}, "run_times": ["melt and quench of 2 cells with the learned potential PET-MAD, 64 runs (162 atoms): 3,101 to 7,456 s each on 4 vCPUs (AMD EPYC, Intel Xeon).", "r²SCAN relaxation, 126 runs (162 atoms): 112 to 1,014 s each on 16 vCPUs (AMD EPYC, Intel Xeon).", "HSE06 single point, 4 runs (162 atoms): 435 to 557 s each on 16 vCPUs (AMD EPYC)."]}